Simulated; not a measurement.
{"material": "amorphous SiO₂/largely crystalline HfO₂ with an oxide layer of 75% Cs and 25% Ga", "family": "dipole layers between amorphous silica and largely crystalline hafnia", "design": {"dopant": "Ga", "codopant": "Cs", "share": 75}, "added_cations_1e14_per_cm2": {"Cs": 5.44, "Ga": 1.81}, "method": "Learned potentials made this structure. NEP89 quenched the two films, and PET-MAD relaxed them, and then, with every mass set to 25 u, melted the middle of the stack at 5000 K, held it at 3200 K for 4.5 ps, cooled it to 1400 K in 9 ps and then to 100 K, and relaxed it. r²SCAN at 500 eV (PAW, Γ point, dipole correction) then relaxed it for up to 12 steps, towards 0.12 eV/Å. Atoms tagged 0 stayed where the potentials put them, and those tagged 2 moved as one body. The undoped stacks' and crystalline oxides' values were calculated beforehand in the DFT code, with the same PAW files. A threshold shift is the vacuum step of a blank, which is the same stack with a layer of HfO₂, less this stack's.", "check_against_measurements": "This method missed its check: for six elements, differences between mean shifts were 0.32 V off, where 0.25 was allowed and predicting no change gives 0.44. That supports a large change's direction, and not its size. The other quantities are unchecked. No measured shift was compared for Cs. No measured shift was compared for Ga.", "limits": "There is no silicon channel, gate metal or fixed charge, and the layer was put at the interface by hand. The potentials have no explicit long-range electrostatics. PET-MAD's energies favour large dipoles more than r²SCAN's do, so it probably exaggerates differences between layers. The slab's free faces can set its gap. The melt's height is fixed by an assumed volume for each oxide, which the added thickness mostly repeats.", "note": "This is one small glass. Its step scatters from glass to glass by 0.6 to 1.2 V, depending on the layer, so only the mean of many is a prediction. A state's shares are as the DFT code divides it among the atoms, and another division would give other shares.", "zero_of_the_shifts": "The blank only adds HfO₂ to HfO₂, which should shift nothing, yet its vacuum step lies 0.26 ± 0.05 V from that of the stack with no layer, for an unknown cause. So the zero of these shifts is unsure by about that much, and those from the blank were mostly more negative than the measured ones.", "threshold_shift_of_all_cells_V": {"mean": -1.679, "standard_error": 0.126, "cells": 123, "mean_from_the_stack_with_no_layer": -1.419}, "r2SCAN": {"vacuum_step_hafnia_less_silica_eV": 0.32, "slab_gap_eV": 3.665, "highest_filled_state_shares": {"Si": 0.05, "O": 0.89, "Hf": 0.0, "Cs": 0.05, "Ga": 0.0}, "lowest_empty_state_shares": {"Si": 0.37, "O": 0.61, "Hf": 0.0, "Cs": 0.02, "Ga": 0.0}, "threshold_shift_V": -0.941, "largest_force_left_eV_per_angstrom": 0.029, "dopants": {"Cs": {"effective_coordination_number": 6.48, "oxygen_bond_angstrom": 3.056, "share_of_its_oxygens_on_Si": 0.65, "share_of_its_oxygens_on_Hf": 0.47}, "Ga": {"effective_coordination_number": 3.98, "oxygen_bond_angstrom": 1.847, "share_of_its_oxygens_on_Si": 0.25, "share_of_its_oxygens_on_Hf": 0.75}}, "Si_O_Si_bridges": 44, "oxygens_on_one_Si": 8, "O_O_bonds": 0}, "structure_from_the_learned_potentials": {"cell_angstrom": [10.5, 10.5, 30.0], "elements": "Si O O Si Si O O O O Si O O O Si O Si O Si O O O O Si O Si Si Si Si O O Si O O O Si Si Si Si O O O O Si O O O Si O O O O O O O O Si O O O O O O O O O Si O Si O Si O Si O O O Hf O O Hf O Hf Hf Hf O O Hf Hf O Hf O O O Hf O Hf O O O O O Hf Hf O O Hf O Hf O O O O O O Hf Hf O O Hf O O O O O Hf O Hf O O O Hf O Hf O O O Hf Hf O O Hf O O O O Cs O O Ga O O O Cs Cs Ga Cs O Cs Cs", "tags": "01111010111010101101110001110011001101001000010100111111110111100010000121221121212121122221121111212221221111211112212212112222221221121211212111111111111111", "positions_angstrom": [[6.169, 8.598, 8.512], [0.775, 10.273, 11.554], [9.998, 3.13, 9.873], [9.86, 9.945, 10.871], [9.271, 4.999, 13.614], [3.147, 6.063, 6.752], [3.482, 6.605, 10.894], [7.966, 6.501, 6.009], [5.388, 8.113, 9.832], [8.508, 7.658, 12.318], [10.334, 4.457, 14.607], [3.481, 0.656, 8.172], [7.733, 4.698, 14.2], [1.668, 5.991, 7.443], [3.11, 9.229, 10.9], [1.436, 3.488, 6.143], [2.142, 9.137, 13.494], [1.834, 9.078, 11.922], [7.749, 8.847, 8.703], [3.002, 3.94, 13.606], [5.065, 1.276, 10.164], [3.492, 5.816, 15.417], [9.06, 3.06, 6.489], [9.16, 4.525, 7.133], [2.323, 1.757, 8.36], [0.169, 3.799, 11.237], [6.807, 4.042, 15.398], [1.897, 6.442, 10.546], [2.502, 4.258, 5.13], [5.231, 5.897, 5.352], [8.841, 7.878, 9.384], [9.38, 4.266, 12.118], [0.892, 1.212, 8.881], [1.892, 6.64, 8.922], [4.228, 8.048, 10.948], [2.391, 2.524, 13.049], [6.396, 6.218, 6.496], [5.579, 7.398, 13.516], [6.425, 4.864, 7.434], [9.197, 1.808, 7.522], [9.401, 6.622, 13.184], [5.918, 7.503, 7.352], [6.14, 3.351, 6.856], [2.119, 2.193, 6.807], [5.834, 2.175, 7.926], [2.915, 2.749, 9.498], [3.899, 4.96, 5.78], [1.199, 7.612, 11.466], [10.445, 3.09, 5.549], [4.702, 3.563, 6.107], [5.323, 7.988, 14.97], [4.901, 8.32, 12.38], [1.124, 5.059, 10.856], [1.01, 2.796, 12.198], [7.152, 7.654, 13.178], [4.064, 2.516, 10.704], [4.75, 3.83, 11.125], [9.154, 0.71, 10.11], [7.493, 2.953, 5.974], [5.041, 5.887, 13.313], [8.32, 7.165, 10.762], [10.082, 8.834, 9.711], [3.369, 1.768, 12.005], [9.209, 6.753, 8.34], [0.376, 6.528, 6.522], [5.028, 0.92, 8.591], [8.972, 9.238, 12.089], [9.854, 1.72, 9.005], [5.696, 10.062, 8.091], [9.309, 6.097, 6.892], [1.32, 4.409, 7.503], [4.158, 4.884, 14.262], [7.461, 10.173, 23.052], [5.803, 0.37, 17.54], [2.207, 2.438, 24.818], [5.711, 3.809, 23.342], [9.12, 8.878, 21.22], [3.461, 9.692, 16.204], [3.963, 6.393, 24.445], [5.27, 3.81, 14.831], [2.211, 3.808, 23.344], [5.891, 5.239, 18.594], [9.21, 9.059, 23.345], [3.755, 8.985, 19.085], [5.714, 5.247, 24.868], [5.47, 10.047, 19.382], [3.812, 7.625, 20.665], [7.46, 7.647, 22.861], [0.463, 6.394, 24.445], [0.458, 7.646, 22.86], [9.211, 7.689, 24.818], [2.224, 8.893, 21.307], [1.859, 9.654, 17.964], [5.713, 10.498, 24.868], [0.592, 2.346, 20.356], [7.424, 8.714, 19.172], [8.817, 0.439, 17.677], [9.426, 1.199, 20.637], [2.208, 7.688, 24.82], [1.471, 1.041, 19.175], [2.21, 9.058, 23.346], [7.463, 6.394, 24.444], [3.956, 7.646, 22.862], [5.863, 3.482, 21.266], [0.461, 1.145, 24.443], [0.461, 10.172, 23.054], [0.624, 7.72, 20.746], [7.754, 5.813, 19.242], [2.19, 3.367, 21.157], [10.486, 3.757, 19.078], [0.457, 2.396, 22.858], [5.033, 6.833, 17.766], [7.165, 0.69, 19.807], [9.011, 10.068, 19.516], [7.578, 2.384, 20.785], [9.211, 10.497, 24.868], [3.954, 2.396, 22.859], [7.284, 1.623, 17.632], [0.463, 4.923, 23.055], [2.212, 10.496, 24.869], [4.396, 3.969, 18.984], [5.708, 2.439, 24.814], [0.236, 8.929, 19.08], [3.865, 7.585, 16.413], [2.214, 5.246, 24.87], [3.961, 1.145, 24.443], [9.208, 2.439, 24.814], [3.961, 4.922, 23.055], [5.709, 7.688, 24.816], [9.211, 3.81, 23.342], [0.956, 10.36, 16.345], [7.462, 1.145, 24.441], [3.96, 10.172, 23.055], [5.668, 8.897, 21.162], [2.171, 6.564, 20.261], [5.71, 9.06, 23.344], [4.067, 2.881, 20.615], [7.456, 2.398, 22.858], [4.456, 1.102, 20.026], [7.447, 7.386, 20.668], [9.212, 5.248, 24.868], [7.276, 3.184, 18.93], [7.462, 4.925, 23.052], [2.083, 7.787, 17.282], [3.111, 2.474, 16.913], [2.196, 1.496, 14.285], [7.295, 2.532, 15.818], [2.174, 10.227, 14.972], [5.556, 6.442, 20.389], [9.077, 3.681, 21.236], [6.715, 4.951, 16.713], [5.465, 0.519, 13.862], [9.698, 1.467, 14.49], [9.268, 4.888, 19.832], [7.119, 4.48, 10.293], [9.53, 6.458, 20.734], [0.749, 5.441, 16.935], [7.992, 7.84, 16.413]]}, "structure_after_r2SCAN": {"cell_angstrom": [10.5, 10.5, 30.0], "elements": "Si O O Si Si O O O O Si O O O Si O Si O Si O O O O Si O Si Si Si Si O O Si O O O Si Si Si Si O O O O Si O O O Si O O O O O O O O Si O O O O O O O O O Si O Si O Si O Si O O O Hf O O Hf O Hf Hf Hf O O Hf Hf O Hf O O O Hf O Hf O O O O O Hf Hf O O Hf O Hf O O O O O O Hf Hf O O Hf O O O O O Hf O Hf O O O Hf O Hf O O O Hf Hf O O Hf O O O O Cs O O Ga O O O Cs Cs Ga Cs O Cs Cs", "tags": "01111010111010101101110001110011001101001000010100111111110111100010000121221121212121122221121111212221221111211112212212112222221221121211212111111111111111", "positions_angstrom": [[6.169, 8.598, 8.512], [0.807, 10.335, 11.474], [10.01, 3.148, 9.833], [9.888, 9.972, 10.831], [9.264, 5.045, 13.529], [3.147, 6.063, 6.752], [3.483, 6.648, 10.902], [7.966, 6.501, 6.009], [5.403, 8.098, 9.823], [8.566, 7.693, 12.284], [10.272, 4.431, 14.532], [3.481, 0.656, 8.172], [7.694, 4.82, 14.005], [1.668, 5.991, 7.443], [3.118, 9.263, 10.807], [1.436, 3.488, 6.143], [2.185, 9.221, 13.412], [1.859, 9.14, 11.854], [7.749, 8.847, 8.703], [2.993, 4.076, 13.514], [5.066, 1.3, 10.155], [3.55, 5.968, 15.31], [9.06, 3.06, 6.489], [9.16, 4.525, 7.133], [2.323, 1.757, 8.36], [0.176, 3.843, 11.187], [6.822, 4.17, 15.24], [1.903, 6.482, 10.545], [2.502, 4.258, 5.13], [5.231, 5.897, 5.352], [8.869, 7.903, 9.362], [9.38, 4.339, 12.026], [0.892, 1.212, 8.881], [1.892, 6.64, 8.922], [4.234, 8.088, 10.93], [2.405, 2.634, 12.999], [6.396, 6.218, 6.496], [5.623, 7.488, 13.448], [6.425, 4.864, 7.434], [9.197, 1.808, 7.522], [9.463, 6.677, 13.161], [5.918, 7.503, 7.352], [6.14, 3.351, 6.856], [2.119, 2.193, 6.807], [5.834, 2.175, 7.926], [2.927, 2.772, 9.462], [3.899, 4.96, 5.78], [1.203, 7.674, 11.429], [10.445, 3.09, 5.549], [4.702, 3.563, 6.107], [5.42, 8.083, 14.9], [4.908, 8.426, 12.342], [1.137, 5.099, 10.836], [1.016, 2.846, 12.144], [7.187, 7.709, 13.081], [4.078, 2.558, 10.666], [4.758, 3.889, 11.036], [9.139, 0.726, 10.099], [7.493, 2.953, 5.974], [5.063, 5.992, 13.2], [8.388, 7.183, 10.74], [10.103, 8.878, 9.65], [3.388, 1.855, 11.977], [9.209, 6.753, 8.34], [0.376, 6.528, 6.522], [5.028, 0.92, 8.591], [9.033, 9.268, 12.062], [9.854, 1.72, 9.005], [5.696, 10.062, 8.091], [9.309, 6.097, 6.892], [1.32, 4.409, 7.503], [4.172, 5.009, 14.162], [7.644, 10.371, 22.801], [5.957, 0.53, 17.292], [2.39, 2.636, 24.567], [5.894, 4.007, 23.092], [9.288, 9.067, 20.979], [3.572, 9.844, 16.057], [4.146, 6.591, 24.194], [5.275, 3.919, 14.711], [2.394, 4.006, 23.094], [6.048, 5.364, 18.466], [9.393, 9.257, 23.094], [3.937, 9.14, 18.808], [5.896, 5.445, 24.618], [5.641, 10.216, 19.139], [3.998, 7.792, 20.426], [7.642, 7.845, 22.61], [0.646, 6.592, 24.194], [0.641, 7.844, 22.61], [9.393, 7.887, 24.567], [2.411, 9.079, 21.039], [1.987, 9.814, 17.822], [5.895, 10.696, 24.617], [0.741, 2.54, 20.163], [7.602, 8.906, 18.932], [8.977, 0.644, 17.445], [9.568, 1.391, 20.41], [2.391, 7.886, 24.569], [1.59, 1.2, 18.995], [2.393, 9.256, 23.096], [7.645, 6.592, 24.194], [4.138, 7.844, 22.611], [6.029, 3.664, 21.012], [0.644, 1.343, 24.192], [0.644, 10.37, 22.804], [0.81, 7.882, 20.517], [7.94, 6.025, 18.988], [2.361, 3.556, 20.914], [10.654, 3.919, 18.847], [0.64, 2.594, 22.608], [5.115, 6.933, 17.674], [7.319, 0.895, 19.554], [9.178, 10.26, 19.285], [7.752, 2.579, 20.553], [9.394, 10.695, 24.618], [4.137, 2.594, 22.608], [7.428, 1.789, 17.448], [0.645, 5.121, 22.805], [2.394, 10.694, 24.618], [4.542, 4.103, 18.775], [5.891, 2.637, 24.563], [0.369, 9.092, 18.873], [3.957, 7.726, 16.344], [2.396, 5.444, 24.619], [4.144, 1.343, 24.192], [9.391, 2.637, 24.563], [4.144, 5.12, 22.804], [5.891, 7.887, 24.566], [9.394, 4.008, 23.092], [1.026, 10.462, 16.22], [7.644, 1.344, 24.19], [4.143, 10.37, 22.804], [5.838, 9.087, 20.907], [2.361, 6.733, 20.047], [5.893, 9.258, 23.093], [4.229, 3.02, 20.409], [7.639, 2.596, 22.607], [4.599, 1.252, 19.779], [7.644, 7.578, 20.435], [9.395, 5.446, 24.618], [7.441, 3.398, 18.705], [7.645, 5.123, 22.802], [2.16, 7.93, 17.136], [3.306, 2.546, 16.792], [2.223, 1.614, 14.232], [7.348, 2.674, 15.625], [2.239, 10.333, 14.867], [5.762, 6.599, 20.226], [9.255, 3.875, 20.985], [6.773, 5.111, 16.526], [5.546, 0.615, 13.919], [9.742, 1.476, 14.424], [9.435, 5.073, 19.572], [7.116, 4.546, 10.293], [9.716, 6.631, 20.499], [0.939, 5.518, 16.697], [8.17, 7.862, 16.252]]}, "run_times": ["melt and quench of 2 cells with the learned potential PET-MAD, 64 runs (158 atoms): 3,193 to 6,081 s each on 4 vCPUs (AMD EPYC).", "r²SCAN relaxation, 125 runs (158 atoms): 126 to 1,366 s each on 16 vCPUs (AMD EPYC, Intel Xeon).", "HSE06 single point, 4 runs (158 atoms): 643 to 978 s each on 16 vCPUs (AMD EPYC, Intel Xeon)."]}